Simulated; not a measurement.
{"formula": "La3Co3Ag", "space_group": "P6_3/m", "property": "orbital make-up of the electronic states", "method": {"name": "r²SCAN, with Löwdin's projections of the states", "program": "our DFT code", "known_error": "In our tests on 61 crystals, our DFT code and VASP agreed within 0.05 eV on a centre and 1 point on a share nine times in ten, but another choice of orbitals often changes a share by 10 to 60% of itself, and typically moves a centre by 0.1 eV, or by 0.3 for an early metal's d and 0.7 for a metal's p."}, "notes": ["Our DFT code projects the states on free atoms' orbitals, made orthogonal by Löwdin's method, and our own script averages over energy, so counts and shares are approximate.", "A shell's centre is the mean energy of the middle 80% of its filled states, over all its element's atoms, and its marks are the means around their 10% and 90% points. Its count includes its share of the bonds, so a formally empty shell has one too.", "Energies are from the Fermi level, and states are counted down to −12 eV, or −17 for La 5d. A shell may have gaps between its marks, so its centre is a mean and needn't be a level. Weight in a distant band can pull a mark far out, and the centre too.", "Densities of states are of both spins, and are converged to about 5%, except beside narrow peaks and in dips. Those at the Fermi level are averaged over about 0.1 eV, so beside a steep edge they take in its tail.", "The rest of the states lies in shells that aren't named, such as most elements' outer s, or in no orbital, as between the atoms. Most metals' empty p shells aren't projected on, so their neighbours' counts and shares take in part of that weight.", "The d shell of La is wide enough to take in part of the neighbours' states, so its weight in the filled states and at the Fermi level can be too high.", "The f shell of La is empty in the free atom, so its count is mixed in from other states, and its weight in the filled states and at the Fermi level depends much on the projection.", "The remaining notes are on the crystal's structure and ground state.", "r²SCAN puts the magnetic metals Cr, Fe and Co too low in energy beside many of their compounds, so one that has been made can seem unstable, most of all where that element is among its competing phases.", "r²SCAN can give a metal moments that are too large, or that the real one lacks, and can choose the wrong order."], "caution": "The crystal's structure or ground state is in some doubt; see the notes after the results.", "values": {"filled_shells": {"La 5d": {"electrons_per_atom": 2.4, "centre_eV": -1.6, "lower_mark_eV": -4.0, "upper_mark_eV": -0.3}, "La 4f": {"electrons_per_atom": 0.2, "centre_eV": -1.38, "lower_mark_eV": -3.7, "upper_mark_eV": -0.2}, "Co 3d": {"electrons_per_atom": 7.8, "centre_eV": -2.1, "lower_mark_eV": -3.7, "upper_mark_eV": -0.6}, "Ag 4d": {"electrons_per_atom": 9.8, "centre_eV": -5.04, "lower_mark_eV": -5.1, "upper_mark_eV": -4.9}}, "states_at_the_fermi_level_per_eV_per_atom": 0.85, "mean_states_per_eV_per_atom_in_ranges_from_the_fermi_level": {"−1.5 to 0 eV": 1.22, "−0.3 to 0 eV": 1.1, "0 to 0.3 eV": 0.97, "0 to 1.5 eV": 1.14}, "shares_at_the_fermi_level_percent": {"La 5d": 41, "Co 3d": 41, "La 4f": 4, "Ag 4d": 1, "the rest": 15}, "states_at_the_fermi_level_per_eV_per_atom_of_its_element": {"La 5d": 0.81, "La 4f": 0.072, "Co 3d": 0.81, "Ag 4d": 0.032}}, "structure": {"cell": {"a": 9.421, "c": 4.312}, "sites": [["La", "6h", 0.3809, 0.067, 0.25], ["Co", "6h", 0.013, 0.8632, 0.25], ["Ag", "2c", "1/3", "2/3", 0.25]], "relaxed_in": "r²SCAN", "starting_structure": "a calculated one from the Alexandria database"}, "ground_state": {"method": "r²SCAN", "program": "our DFT code", "energy_above_hull_meV_per_atom": 125, "magnetic_order": "antiferromagnetic"}, "notes_on_the_results": {"notes": ["Within 1.5 eV of the Fermi level the density of states, per eV and atom and averaged over about 0.1 eV, is highest (1.61) at −1.40 eV. Within 1.5 eV of the Fermi level it is lowest (0.85) at the Fermi level.", "The remaining notes are on the crystal's structure and ground state.", "In its magnetic order, a distortion strains the crystal by up to 0.9% and shifts atoms by up to 0.03 Å, which is averaged out in the structure that is given."]}, "run_times": {"this_property": ["Our DFT code, r²SCAN single point with density of states (28 atoms, 96 k-points, 420-point k-mesh for the density of states, spin-polarised): 7.8 min on 16 vCPUs (Intel Xeon)."]}}